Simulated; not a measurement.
{"formula": "C13H14O3S", "space_group": "P-1", "property": "relaxed structure and formation energy", "method": {"name": "r²SCAN+rVV10", "program": "dft", "known_error": "On molecular and organic crystals with hydrogen in our tests, none with a Hubbard U, it put 14 formation energies 0.1 eV per atom below their measured enthalpies, and made volumes 5% too small, on average. Its competing phases and elements may have used any of our builds. Put on one zero, their energies agreed within 0.13 meV per atom in nine of ten, but about one magnetic run in fifty ended in another state."}, "notes": ["The hull is built from a list of measured and predicted phases of these elements, in the same method. Most of those were relaxed by a learned potential and then loosely by DFT, which in a few left the potential's cell as it was.", "The formation energy leaves out zero-point energy, which matters with so much hydrogen.", "The cohesive energy is relative to free atoms, and not to free molecules.", "An organic compound can lie far above the hull and still keep, since its bonds change only over high barriers.", "The groups are judged by their atoms' distances, and leave out bonds to metals.", "A label such as C1 counts that element's sites, in the structure's order.", "The formation energy is relative to graphite, H₂ molecules, O₂ molecules and orthorhombic S₈.", "Our list of phases has no other structure of this formula, so none was compared.", "In a crystal of molecules, the gap in r²SCAN+rVV10 was typically 35 to 45% narrower than by G₀W₀ in our tests."], "structure": {"cell": {"a": 5.014, "b": 7.822, "c": 14.866, "alpha": 95.84, "beta": 92.88, "gamma": 89.74}, "sites": [["C", "2i", 0.0313, 0.0707, 0.1565], ["C", "2i", 0.0398, 0.8821, 0.7574], ["C", "2i", 0.1191, 0.3041, 0.0573], ["C", "2i", 0.1749, 0.5591, 0.6925], ["C", "2i", 0.2236, 0.1477, 0.1001], ["C", "2i", 0.2419, 0.8284, 0.4065], ["C", "2i", 0.2466, 0.9985, 0.7393], ["C", "2i", 0.2842, 0.1106, 0.8182], ["C", "2i", 0.3469, 0.6847, 0.4611], ["C", "2i", 0.3778, 0.7418, 0.2468], ["C", "2i", 0.4019, 0.0169, 0.6657], ["C", "2i", 0.4087, 0.8526, 0.3274], ["C", "2i", 0.4703, 0.242, 0.8277], ["H", "2i", 0.0357, 0.8009, 0.3821], ["H", "2i", 0.131, 0.4511, 0.6417], ["H", "2i", 0.1942, 0.5794, 0.9804], ["H", "2i", 0.1895, 0.5143, 0.7595], ["H", "2i", 0.2172, 0.6668, 0.5163], ["H", "2i", 0.2355, 0.9496, 0.4503], ["H", "2i", 0.2298, 0.6401, 0.2424], ["H", "2i", 0.2799, 0.0539, 0.0446], ["H", "2i", 0.3634, 0.6173, 0.6786], ["H", "2i", 0.3567, 0.563, 0.4182], ["H", "2i", 0.4062, 0.187, 0.1396], ["H", "2i", 0.3758, 0.9299, 0.6043], ["H", "2i", 0.4515, 0.2868, 0.5098], ["H", "2i", 0.496, 0.3278, 0.8895], ["O", "2i", 0.114, 0.0684, 0.8822], ["O", "2i", 0.142, 0.6845, 0.9499], ["O", "2i", 0.2719, 0.4088, 0.0315], ["S", "2i", 0.0952, 0.287, 0.316]], "relaxed_in": "r²SCAN+rVV10", "before_relaxation": {"source": "a measured one from the Crystallography Open Database", "space_group": "P-1", "cell": {"a": 5.075, "b": 8.064, "c": 15.058, "alpha": 94.71, "beta": 93.15, "gamma": 90.54}, "sites": [["C", "2i", 0.0241, 0.0795, 0.1573], ["C", "2i", 0.0476, 0.878, 0.7592], ["C", "2i", 0.1165, 0.3076, 0.058], ["C", "2i", 0.1817, 0.5661, 0.6986], ["C", "2i", 0.2173, 0.1552, 0.1009], ["C", "2i", 0.2428, 0.8262, 0.4025], ["C", "2i", 0.2515, 0.9946, 0.7409], ["C", "2i", 0.2863, 0.1012, 0.8178], ["C", "2i", 0.35, 0.6895, 0.4579], ["C", "2i", 0.3813, 0.7495, 0.2454], ["C", "2i", 0.4057, 0.0164, 0.6686], ["C", "2i", 0.4098, 0.8547, 0.3246], ["C", "2i", 0.4684, 0.2315, 0.8273], ["H", "2i", 0.0607, 0.796, 0.3795], ["H", "2i", 0.1462, 0.4678, 0.6568], ["H", "2i", 0.185, 0.601, 0.977], ["H", "2i", 0.1948, 0.5325, 0.7598], ["H", "2i", 0.2354, 0.6758, 0.5071], ["H", "2i", 0.2351, 0.9312, 0.4412], ["H", "2i", 0.2539, 0.6618, 0.2416], ["H", "2i", 0.2656, 0.0705, 0.0534], ["H", "2i", 0.3482, 0.6188, 0.6853], ["H", "2i", 0.3548, 0.5847, 0.4201], ["H", "2i", 0.3796, 0.1864, 0.1383], ["H", "2i", 0.3844, 0.9441, 0.6156], ["H", "2i", 0.4712, 0.2801, 0.518], ["H", "2i", 0.489, 0.3035, 0.8805], ["O", "2i", 0.1175, 0.0575, 0.8816], ["O", "2i", 0.1383, 0.6811, 0.9501], ["O", "2i", 0.2713, 0.4082, 0.032], ["S", "2i", 0.0838, 0.2881, 0.3125]]}}, "values": {"formation_energy_eV_per_atom": -0.236, "energy_above_hull_meV_per_atom": 157, "cohesive_energy_eV_per_atom": 4.9, "band_gap_eV": 3.62, "gap_is_direct": true, "least_direct_gap_eV": 3.62, "density_g_per_cm3": 1.44, "volume_Å3_per_atom": 9.34, "magnetic_order": "none", "covalent_groups_of_non_metals_per_formula_unit": {"C13H14O3S": 1}, "dimensions_of_bonding": 0, "is_polar": false, "nearest_neighbours_Å": {"H–O": 1.01, "C–H": 1.08, "C–O": 1.23, "C–C": 1.36, "C–S": 1.74}, "neighbours": {"C1 and C8": "2 C at 1.36 to 1.48 Å and 1 O at 1.37 to 1.38 Å", "C2": "2 C at 1.36 and 1.44 Å (107° apart) and 1 S at 1.74 Å", "C3": "2 O at 1.23 and 1.31 Å (124° apart) and 1 C at 1.51 Å", "C4": "3 H at 1.09 Å and 1 S at 1.82 Å", "C5 and C6": "2 H at 1.09 to 1.10 Å (106 to 107° apart) and 2 C at 1.48 to 1.53 Å (C–C–C 113 to 114°)", "C7": "3 C (1 at 1.39, 1 at 1.40 and 1 at 1.44 Å)", "C9": "3 H at 1.09 Å and 1 C at 1.53 Å", "C10, C11 and C13": "1 H at 1.08 to 1.09 Å and 2 C at 1.38 to 1.41 Å (C–C–C 116 to 122°)", "C12": "3 C (1 at 1.39, 1 at 1.41 and 1 at 1.50 Å)", "H1, H2, H4, H5, H6, H7, H8, H9, H10, H11, H12, H13 and H14": "1 C at 1.08 to 1.10 Å", "H3": "1 O at 1.01 Å, facing 1 O at 1.64 Å (O–H···O 178°)", "O1": "2 C at 1.37 and 1.38 Å (106° apart)", "O2": "1 H at 1.01 Å and 1 C at 1.31 Å", "O3": "1 C at 1.23 Å", "S": "2 C at 1.74 and 1.82 Å (99° apart)"}, "lowest_mixture_of_other_formulas": [{"formula": "C", "share_of_atoms": 0.355}, {"formula": "CH4", "space_group": "I-43m", "share_of_atoms": 0.323, "formation_energy_eV_per_atom": -0.258, "structure_is_from": "the Materials Project"}, {"formula": "H2O", "space_group": "R-3", "share_of_atoms": 0.29, "formation_energy_eV_per_atom": -1.067, "structure_is_from": "the Materials Project"}, {"formula": "S", "share_of_atoms": 0.032}], "energy_above_that_mixture_meV_per_atom": 157}, "measured": ["Measured at 173 K: a = 5.075 Å, b = 8.064 Å, c = 15.058 Å, α = 94.71°, β = 93.15° and γ = 90.54° (Seo et al., Acta Crystallographica E, 2007; COD 2213551). The relaxed volume is 5.5% smaller. In the measured cell, the relaxed fractional coordinates put every atom but H within 0.11 Å of its measured place, and every H within 0.27 Å. A measured place of H is often rough, above all where it was found with X-rays, which hardly see H and put it too near the atom that it is bonded to."], "notes_on_the_results": {"notes": ["DFT reaches this structure both by itself and after a learned potential has taken the relaxation's first steps. No distortion of lower symmetry was looked for, except any that an order of spins or orbitals brings, so the crystal may be unstable against one.", "Its volume ends 6% smaller than in the measured structure from which it began. The calculation leaves out thermal and zero-point expansion.", "The strongest bonds, judged by their lengths, form separate C₁₃H₁₄O₃S groups, and the shortest contact between those is H–O at 1.64 Å. Between atoms other than H it is O–O at 2.64 Å.", "No moments survive from a start with parallel spins.", "The band gap is direct, at the zone-boundary point k = (0.5, 0, 0). The valence bands are as high at the zone-boundary point k = (0.5, 0, −0.5), to within 0.01 eV. Here k is in the reciprocal axes of the conventional cell."]}, "run_times": {"relaxation_and_ground_state": ["The learned potential PET-MAD, first guess at the structure, which DFT may not use (62 atoms): 59 s on 4 vCPUs (AMD EPYC).", "r²SCAN+rVV10 single point, 2 runs (62 atoms, 18 k-points, spin-polarised): 14 s each on 16 vCPUs (AMD EPYC).", "r²SCAN+rVV10 relaxation, 4 runs (62 atoms): from 23 s (12 k-points, 13 steps) to 33 s (18 k-points, 14 steps) on 16 vCPUs (AMD EPYC), summing to 1.8 min.", "r²SCAN+rVV10 single point with band energies, 2 runs (62 atoms, 18 k-points): 15 s (bands at 29 k-points) and 22 s (bands at 70 k-points) on 16 vCPUs (AMD EPYC).", "Together these used 50 vCPU-minutes."]}}